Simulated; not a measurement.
{"formula": "ZrVSi2O7", "space_group": "C2", "property": "dielectric response", "method": {"name": "r²SCAN+U (U = 1 eV on V) finite displacements for the vibrations and the Born charges, by forces and Berry phases, and HSE06 perturbation theory for the electronic permittivity, at 0 K, in its magnetic order", "program": "dft", "known_error": "In our tests of this method on magnetic insulators in which HSE06 gave a value, most of them with a U, the electronic permittivity was typically 5% from the measured one (12 crystals, whose mean errors reached 10%), and the static one typically 7% (15, many measured at room temperature, whose mean errors reached 21%)."}, "notes": ["Perturbation theory here doesn't take r²SCAN with spin, so the electronic permittivity is HSE06's, on the same structure.", "The indices and the reflectance, at normal incidence, hold well below the gap and above the vibrations, and the polarisability is by Clausius and Mossotti's relation. A single permittivity is a mean over directions, and the single index and the reflectance follow from the mean electronic permittivity. The principal indices are listed lowest first, and the birefringence is their spread.", "Tensors have x along a and y in the plane of a and b, and a Born tensor is that of the atom at its site's listed position, with a row for each direction of the field. An element's sites are numbered in the structure's order.", "The listed frequencies are harmonic, at Γ and transverse, with each degenerate set given once. Stability away from Γ wasn't calculated.", "The static permittivity is for a cell that keeps its shape, so it leaves out any part from a piezoelectric strain.", "The remaining notes are on the crystal's structure and ground state.", "In our tests on oxides, the gap in r²SCAN with a U missed measured ones by 0.5 eV on average, and was about as often too wide as too narrow.", "r²SCAN+U can choose the wrong magnetic order, or give one to a crystal that really has none."], "values": {"static_permittivity": 9.06, "electronic_permittivity": 3.31, "ionic_permittivity": 5.75, "refractive_index": 1.82, "principal_refractive_indices": [1.776, 1.839, 1.841], "birefringence": 0.065, "reflectance_below_the_gap": 0.084, "electronic_polarisability_Å3_per_formula_unit": 13.4, "static_permittivity_tensor": [[10.0, 0, -0.07], [0, 8.77, 0], [-0.07, 0, 8.38]], "electronic_permittivity_tensor": [[3.38, 0, 0.02], [0, 3.39, 0], [0.02, 0, 3.16]], "born_charges_e": [{"site": "Zr", "mean": 5.03, "tensor": [[5.26, 0, 0.17], [0, 5.38, 0], [0.21, 0, 4.45]]}, {"site": "V", "mean": 1.96, "tensor": [[2.42, 0, 0.08], [0, 1.83, 0], [0.05, 0, 1.63]]}, {"site": "Si", "mean": 3.7, "tensor": [[3.67, -0.59, -0.06], [-0.19, 3.45, -0.39], [-0.13, -0.08, 3.97]]}, {"site": "O1", "mean": -2.0, "tensor": [[-3.22, 0, 0.59], [0, -1.24, 0], [0.51, 0, -1.53]]}, {"site": "O2", "mean": -2.1, "tensor": [[-1.58, -0.24, -0.61], [-0.11, -2.05, -0.23], [-0.57, -0.36, -2.66]]}, {"site": "O3", "mean": -2.1, "tensor": [[-2.0, 0.58, -0.16], [0.59, -2.48, 0.97], [-0.13, 0.88, -1.81]]}, {"site": "O4", "mean": -2.0, "tensor": [[-2.33, 0.18, 0.42], [-0.05, -1.9, -0.59], [0.44, -0.6, -1.77]]}], "infrared_active_frequencies_cm-1": [141, 151, 174, 192, 194, 225, 237, 249, 305, 310, 358, 368, 383, 387, 414, 431, 467, 496, 499, 506, 550, 556, 690, 848, 878, 896, 916, 924, 951, 1182], "permittivity_that_each_adds": [0.17, 0.36, 0.09, 0.3, 0.03, 0.03, 0.11, 0.77, 0.03, 0.95, 0.54, 0.27, 0.01, 0.06, 0.01, 0.11, 0.59, 0.03, 0.02, 0.09, 0.21, 0.08, 0.0, 0.1, 0.32, 0.36, 0.02, 0.0, 0.0, 0.1], "other_optical_frequencies_cm-1": [], "highest_polar_longitudinal_frequency_cm-1": 1248}, "structure": {"cell": {"a": 6.561, "b": 8.528, "c": 4.719, "beta": 102.06}, "sites": [["Zr", "2a", 0, 0, 0], ["V", "2a", 0, 0.3752, 0], ["Si", "4c", 0.222, 0.6867, 0.4086], ["O", "2b", 0, 0.6827, 0.5], ["O", "4c", 0.112, 0.1853, 0.2823], ["O", "4c", 0.227, 0.8448, 0.2134], ["O", "4c", 0.2462, 0.5317, 0.2172]], "relaxed_in": "r²SCAN+U (U = 1 eV on V)", "starting_structure": "a calculated one from the Open Quantum Materials Database"}, "ground_state": {"method": "r²SCAN+U", "program": "dft", "energy_above_hull_meV_per_atom": 53, "magnetic_order": "antiferromagnetic"}, "notes_on_the_results": {"notes": ["Of the 5.75 that the ions add to the mean permittivity, 0.95 comes from the vibration at 310 cm⁻¹ (kinetic energy 55% O, 26% V and 13% Zr), 0.77 from that at 249 cm⁻¹ (35% Zr, 29% O, 22% Si and 13% V) and 0.59 from that at 467 cm⁻¹ (75% O and 22% Si). The lowest vibration that adds 0.1 or more is at 141 cm⁻¹ (88% O), and adds 0.17. The polar vibrations' mean frequency, weighted by what each adds and taken over inverse squares, is 279 cm⁻¹.", "The lowest optical vibration's kinetic energy is 88% O, and the highest one's 85% O and 15% Si.", "For comparison, the crystal was relaxed again and calculated wholly in PBEsol, with a U of 2.4 eV on V. Its volume there is 0.5% smaller. Its gap on the k-mesh is then 2.01 eV. That gives a mean electronic permittivity of 3.80 and a static one of 9.92, with the lowest vibration at 135 cm⁻¹. That relaxation, and any run in PBEsol with phonons or Berry phases, count in this record's times, but not in its values."]}, "run_times": {"this_property": ["r²SCAN+U finite-difference Γ-point phonons with their ground state (22 atoms, 60 k-points, spin-polarised): 3.5 min on 16 vCPUs (AMD EPYC).", "r²SCAN+U single point with Berry-phase polarisation, 34 runs (22 atoms, 5×5×5 k-mesh, spin-polarised): 17 to 59 s each on 16 vCPUs, summing to 18 min.", "HSE06 single point (22 atoms, 18 k-points, spin-polarised): 31 s on 16 vCPUs (Intel Xeon).", "HSE06 DFPT permittivity and Born charges with their ground state (22 atoms, 18 k-points, further k-points of its own for the field's response, spin-polarised): 4.8 min on 32 vCPUs (Intel Xeon).", "PBEsol+U single point (22 atoms, 36 k-points, spin-polarised): 22 s on 4 vCPUs (AMD EPYC).", "PBEsol+U single point (22 atoms, 144 k-points, spin-polarised): 23 s on 16 vCPUs (AMD EPYC).", "PBEsol+U relaxation (22 atoms, 36 k-points, spin-polarised, 6 steps): 17 s on 16 vCPUs (AMD EPYC).", "PBEsol+U single point with band energies, 2 runs (22 atoms, 144 k-points, spin-polarised): 23 s (bands at 15 k-points) and 36 s (bands at 107 k-points) on 16 vCPUs (AMD EPYC).", "PBEsol+U DFPT Γ-point phonons, permittivity and Born charges with their ground state (22 atoms, 60 k-points, further k-points of its own for the field's response, spin-polarised): 1.7 min on 16 vCPUs (AMD EPYC).", "Together these used 9.2 vCPU-hours."]}}